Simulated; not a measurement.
{"formula": "EuRh2Si2", "space_group": "I4/mmm", "property": "magnetic ordering temperature, exchange couplings and magnons", "method": {"name": "r²SCAN+U (U = 5.4 eV on Eu) linear response, with a classical Monte Carlo", "program": "The DFT code and UppASD 6.0.2"}, "notes": ["These values belong to the calculated collinear order, which may well not be the real one, and another order would have others.", "The spins are turned slightly, with all the electrons free to relax, and the energy is mapped on E = −Σ J e·e over pairs of unit vectors, so a positive J favours parallel spins.", "The Curie–Weiss temperature is much rougher than an ordering temperature, and can have the wrong sign where couplings compete.", "A coupling's neighbours are the number of such pairs that an atom of its first site has, on average.", "The remaining notes are on the crystal's structure and ground state.", "r²SCAN puts Eu's filled 4f levels too high, which narrows the gap of a compound of divalent Eu or closes it, and its volume can be 5% too small. It also binds trivalent Eu too weakly, by about 0.6 eV for each Eu atom beyond its usual error, in our test against measurement.", "r²SCAN can choose the wrong magnetic order in a metal."], "caution": "Some of these results are doubtful; see the notes after them.", "values": {"neel_temperature_K": 22, "mean_field_temperature_K": 29, "curie_weiss_temperature_K": 7.6, "model_keeps_the_order": true, "magnon_bandwidth_meV": 3.8, "mean_spins_with_what_they_induce_μB": {"Eu": 7.11}, "chief_couplings": [{"pair": "Eu–Eu", "distance_Å": 4.09, "neighbours": 4, "spins": "opposed", "J_meV": -0.77}, {"pair": "Eu–Eu", "distance_Å": 5.79, "neighbours": 4, "spins": "parallel", "J_meV": 1.11}, {"pair": "Eu–Eu", "distance_Å": 8.18, "neighbours": 4, "spins": "parallel", "J_meV": -0.21}, {"pair": "Eu–Eu", "distance_Å": 8.24, "neighbours": 16, "spins": "half opposed", "J_meV": -0.14}, {"pair": "Eu–Eu", "distance_Å": 9.15, "neighbours": 8, "spins": "opposed", "J_meV": 0.08}, {"pair": "Eu–Eu", "distance_Å": 10.2, "neighbours": 2, "spins": "parallel", "J_meV": 0.16}, {"pair": "Eu–Eu", "distance_Å": 11.61, "neighbours": 16, "spins": "half opposed", "J_meV": 0.12}]}, "measured": ["The measured magnetic order of its Eu atoms is antiferromagnetic, incommensurate, with k = (0, 0, 0.79), at low temperature (quoted by Güttler et al., Nature Communications, 2019).", "The measured Néel temperature of its Eu atoms is 24.5 K, by magnetic susceptibility, on a single crystal (Seiro and Geibel, arXiv:1311.0485, 2013).", "The measured Weiss temperature is 15.3 K, along c, from a Curie–Weiss fit to susceptibility, on a single crystal (Seiro and Geibel, arXiv:1311.0485, 2013).", "The measured Weiss temperature is 24 K, in the basal plane, for a field along a, from a Curie–Weiss fit to susceptibility, on a single crystal (Seiro and Geibel, arXiv:1311.0485, 2013).", "A real order can be non-collinear, or repeat over a longer distance than any of the few arrangements that are calculated.", "A measured Weiss temperature is the intercept of a fit, and depends on the range that is fitted and on the crystal field as well as on the exchange.", "Measured: Curie-Weiss temperature 22 K.", "Measured: Néel temperature 25 K (Mössbauer).", "Measured: Néel temperature 23.5 K (ThCr2Si2 type)."], "structure": {"cell": {"a": 4.091, "c": 10.196}, "sites": [["Eu", "2a", 0, 0, 0], ["Rh", "4d", 0, 0.5, 0.25], ["Si", "4e", 0, 0, 0.3712]], "relaxed_in": "r²SCAN", "starting_structure": "a calculated one from the Materials Project"}, "ground_state": {"method": "r²SCAN", "program": "dft", "energy_above_hull_meV_per_atom": 0, "magnetic_order": "antiferromagnetic", "kind_of_order_is_decided_in_this_method": false}, "notes_on_the_results": {"notes": ["Europium's couplings are weak, so they can be sensitive to the PAW data, to the U, and to the orbitals on which that acts, which here are orthogonalised pseudo-atomic ones.", "In this calculation it is a metal.", "All of one atom's couplings add up to: Eu +7.72 meV. In such a sum each counts as positive where it favours this order. The model fades them out between 12 and 24 Å, and each sum is of the faded ones, though the chief couplings are given whole. Pairs that the crystal's symmetry relates have different couplings in this order, which no Heisenberg model on a rigid lattice would give. The couplings are therefore averaged for all but the magnons, and then add up to: Eu +7.51 meV. In the model, parallel spins lie 2.8 meV per spin above this order, with the structure held.", "In the model this order is stable against every small turn, so no spiral, canting or other order lies lower.", "Couplings that oppose this order cancel 43% of those that favour it. The Monte Carlo's figure is sensitive to errors in that share.", "The magnons are from linear spin-wave theory without anisotropy, and long waves travel at 1.1 km/s in the fastest direction. The long waves' speed in the slowest direction couldn't be settled. But the long waves depend too much on distant couplings for that to be given as a value. The higher magnons would be broadened by the electrons' spin flips.", "The response is on a k-mesh of 675 points, with a smearing of 0.1 eV.", "A metal's distant couplings converge slowly. In our test on 142 metals of up to 16 atoms, by the force theorem, a k-mesh 1.5 times as fine, with the couplings faded out by 36 Å, changed the mean-field temperature by a median 1%. It changed those stiffnesses and magnon speeds that we would give as values by a median 3%, and one in ten by over 14%, and it reversed the order's stability against small turns in 9 of the metals.", "The remaining notes are on the crystal's structure and ground state.", "The magnetic order is undecided, since the lowest states are too close to rank with confidence."]}, "run_times": {"this_property": ["r²SCAN+U single point (10 atoms, 96 k-points, spin-polarised, light settings): 15 s on 4 vCPUs (AMD EPYC).", "r²SCAN+U single point with exchange couplings (10 atoms, 675 k-points, spin-polarised): 4.8 min on 16 vCPUs (Intel Xeon).", "UppASD, classical Heisenberg Monte Carlo temperature scan with the model's ground state and spin waves (2 spins and 688 couplings per cell, supercells of some thousands of spins): 5.9 min on 2 vCPUs (AMD EPYC).", "Together these used 89 vCPU-minutes."]}}